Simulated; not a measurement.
{"formula": "SrPdZn", "space_group": "P6_3/mmc", "property": "plasma frequency and Fermi velocity", "method": {"name": "r²SCAN", "program": "The DFT code and BoltzTraP2 26.3.1", "known_error": "In our tests on 28 metals, its plasma frequencies missed the measured ones by 13% in the median and were mostly too high, most of all in the magnets Fe and FeSn, at 1.7 and 2.6 times the measured."}, "notes": ["BoltzTraP2 interpolated the bands from 13882 irreducible k-points. The sums over the Fermi surface are at 300 K, without spin–orbit coupling. The plasma frequency is Drude's, unscreened. All electrons are taken to have one mean free path λ, which isn't calculated. Correlations that make electrons heavier are left out."], "caution": "Some of these results are doubtful; see the notes after them.", "structure": {"cell": {"a": 4.384, "c": 8.633}, "sites": [["Sr", "2a", 0, 0, 0], ["Pd", "2c", "1/3", "2/3", 0.25], ["Zn", "2d", "1/3", "2/3", 0.75]], "relaxed_in": "r²SCAN", "starting_structure": "a calculated one from the Alexandria database"}, "values": {"plasma_frequency_eV": 5.22, "rms_fermi_velocity_1e5_m_per_s": 8.14, "resistivity_times_mean_free_path_1e-16_ohm_m2": 15.2, "lowest_plasma_frequency_eV": 3.94, "highest_plasma_frequency_eV": 5.76, "resistivity_times_mean_free_path_along_best_axis_1e-16_ohm_m2": 12.8, "resistivity_times_mean_free_path_along_worst_axis_1e-16_ohm_m2": 24.0}, "ground_state": {"method": "r²SCAN", "program": "dft", "energy_above_hull_meV_per_atom": 0, "magnetic_order": "none"}, "notes_on_the_results": {"notes": ["The plasma frequency is 5.76 eV in the ab plane and 3.94 along c, with a root mean square of 5.22. On their own k-mesh, these sums have 0.38 states per eV and atom at the Fermi level.", "The resistivity times λ is 12.8 × 10⁻¹⁶ Ω m² in the ab plane and 24.0 along c, with a harmonic mean of 15.2.", "These figures aren't quite converged: between the two densest k-meshes that were used, the lowest, the middle and the highest plasma frequency differ by 0.44, 0.02 and 0.02 eV, and their root mean square by 2%."]}, "run_times": {"this_property": ["r²SCAN single point with band energies, 2 runs (6 atoms, 405 k-points): 13 s (bands at 64 k-points) and 14 s (bands at 135 k-points) on 4 vCPUs (AMD EPYC).", "r²SCAN single point with band energies, 19 runs (6 atoms, 405 k-points): from 7 s (bands at 320 k-points) to 24 s (bands at 1,983 k-points) on 16 vCPUs, summing to 4.8 min.", "BoltzTraP2, band interpolation and Boltzmann transport, 5 runs (6 atoms): from 12 s (4 bands, 288 irreducible k-points) to 52 s (5 bands, 1,859 irreducible k-points) on 4 vCPUs (AMD EPYC), summing to 1.9 min.", "BoltzTraP2, band interpolation and Boltzmann transport, 2 runs (6 atoms, 5 bands): 4.2 min (5,120 irreducible k-points) and 23 min (13,882 irreducible k-points) on 32 vCPUs (AMD EPYC).", "Together these used 16 vCPU-hours."]}}